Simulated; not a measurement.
{"formula": "K3YV2O8", "space_group": "P-3m1", "property": "Bader charges", "method": {"name": "r²SCAN, with Bader's analysis of the density", "program": "our DFT code", "known_error": "In our tests on over 100 crystals, our DFT code's and VASP's mean charges of an element differed by 0.01 e in the median, and by about 0.3 e at most, in perchlorates, where our DFT code's match a calculation with all the electrons."}, "notes": ["Sites are numbered by element in the order of the structure's list, and are given only where an element's atoms differ by 0.05 e or more.", "A Bader charge is not an oxidation state: in a salt it's usually smaller, and in an alloy it also counts how the atoms share the space.", "Our own script averages the atoms' charges, and gives any maximum of the density on a bond between two like atoms of a non-metal or metalloid to those atoms.", "The remaining notes are on the crystal's structure and ground state.", "A real form can lie above another if it is made at high pressure or temperature. DFT can also misrank two forms, as r²SCAN puts rutile above anatase, and hcp Co above bcc.", "In a chromate or an alkali metal's vanadate, the gap in r²SCAN can be too wide, as four were by 15 to 23% in our tests."], "values": {"mean_charges_e": {"K": 0.87, "Y": 2.28, "V": 2.24, "O": -1.17}, "charges_of_unlike_sites_e": {"O1": -1.02, "O2": -1.22}, "mean_basin_volumes_Å3": {"K": 19.6, "Y": 12.3, "V": 7.5, "O": 17.8}}, "structure": {"cell": {"a": 5.919, "c": 7.523}, "sites": [["K", "1a", 0, 0, 0], ["K", "2d", "1/3", "2/3", 0.3178], ["Y", "1b", 0, 0, 0.5], ["V", "2d", "1/3", "2/3", 0.7608], ["O", "2d", "1/3", "2/3", 0.9794], ["O", "6i", 0.1751, 0.8249, 0.679]], "relaxed_in": "r²SCAN", "starting_structure": "a measured one from the Crystallography Open Database"}, "ground_state": {"method": "r²SCAN", "program": "our DFT code", "energy_above_hull_meV_per_atom": 6, "magnetic_order": "none"}, "notes_on_the_results": {"notes": ["The remaining notes are on the crystal's structure and ground state.", "The crystal lies 6 meV per atom above another structure of this formula, one built by analogy with a form of K₃NdV₂O₈, in space group P2_1/m."]}, "run_times": {"this_property": ["Our DFT code, r²SCAN single point with Bader charges (14 atoms, 240 k-points): 23 s on 4 vCPUs (AMD EPYC)."]}}